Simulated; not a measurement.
{"formula": "Mn2Ru3Al", "space_group": "Cmmm", "property": "magnetic moments under pressure", "method": {"name": "r²SCAN, from cells of slightly less and more volume with the shape and atoms relaxed, at 0 K", "program": "dft", "known_error": "In our tests of r²SCAN on three strongly magnetic metals, the net moment's fall with pressure was within 12% of the measured one in two of them, but three times too small in YFe₂, and in 29 crystals whose d ln m/d ln V was 1 or more, another meta-GGA found no magnetic order in half, and typically differed by a factor of two in the rest."}, "notes": ["r²SCAN can give V, Cr or Mn moments that are too large, or that the real metal lacks, and may then make it far too soft. In one test, on ten metals in which a third or more of the atoms were of those elements and had at least 1 μB, three bulk moduli were 24 to 43% below the measured ones, and the rest within 18%.", "The remaining notes are on the crystal's structure and ground state.", "r²SCAN can give a metal moments that are too large, or that the real one lacks, and can choose the wrong order.", "r²SCAN's large moments on Mn made several metals' volumes over 5% too large in our tests."], "structure": {"cell": {"a": 4.211, "b": 12.619, "c": 3.004}, "sites": [["Mn", "4i", 0, 0.3327, 0], ["Ru", "2c", 0.5, 0, 0.5], ["Ru", "4j", 0, 0.1671, 0.5], ["Al", "2a", 0, 0, 0]], "relaxed_in": "r²SCAN", "starting_structure": "a calculated one from the Alexandria database"}, "values": {"log_moment_slope_with_log_volume": 1.0, "hydrostatic_bulk_modulus_GPa": 212}, "ground_state": {"method": "r²SCAN", "program": "dft", "energy_above_hull_meV_per_atom": 23, "magnetic_order": "antiferromagnetic"}, "notes_on_the_results": {"notes": ["With 2% less and more volume (steps of 0.02 in ln V), and the shape and atoms relaxed, in the same magnetic order, the pressure changes by +4.44 and −4.03 GPa, which is a bulk modulus of 212 GPa. Each 1% of volume changes a by 0.34%, b by 0.34% and c by 0.33%.", "The integral of the spin density's size, which is 1.33 μB per atom, changes by −1.99% when squeezed and by +2.00% when stretched, so d ln m/d ln V is 1.00."]}, "run_times": {"this_property": ["r²SCAN relaxation in a fixed cell, 8 runs (12 atoms, 540 k-points, spin-polarised): from 11 s (2 steps) to 45 s (3 steps) on 16 vCPUs, summing to 3.0 min."]}}